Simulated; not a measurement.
{"film": "amorphous Ga₂O₃", "defect": "one added F", "series": "Added F atoms in amorphous Ga₂O₃, from site to site", "method": "Plane-wave PAW DFT in our DFT code, at the one k-point (¼, ¼, ¼) and at the film's own fixed lattice. r²SCAN found the structures, with the middle of a smooth cutoff at 330 eV in the searches and then at 540 eV. HSE06, DD-PBE0 and HISS are single points at those structures, at 510 eV. DD-PBE0 has 1/ε∞ = 0.307 of exact exchange, by the film's calculated ε∞, and HISS is a double range-separated hybrid. An even number of electrons was relaxed without spin, and then tested for a lower magnetic state in r²SCAN, but not in the hybrids. \"HSE06, relaxed\" is no single point, but has each structure converged again in HSE06. At each charge DFT relaxed starting structures about the site. Where a first round of those gave a form of the wanted sort, with an even number of electrons, a learned potential proposed more. The lowest form of that sort was taken, which needn't be the lowest in the cell. Where hops were searched, it then settled, step by step, into any lower minimum that it reaches with its charge kept, either over less than 0.2 eV or, if that minimum is no hop away, by a way no higher than its lowest hop. The film wasn't annealed about it. Only the ion F⁻ was searched, between the film's atoms or in the place of an O that it pushes out. The first starts lay within about 3.5 Å of the chosen O, and were followed wherever they relaxed to. A formation energy has the Fermi level at the same method's conduction edge, counts F from ½F₂ at rest, and has Kumagai and Oba's correction for a charge's images. The edges are from a 2×2×2 mesh through Γ. Electrons that spread over more than a quarter of the atoms are the band's, and give no value. Atoms' charges and spins, lengths and harmonic wavenumbers are r²SCAN's, the last with all but the defect's own atoms held. A free energy adds the ideal gases, those atoms' modes and an O₂'s spin states, less the chosen O's three modes for each O of the film that those atoms include or replace, and no other change in the film's vibrations or edges. To see whether the glass itself had relaxed, each of r²SCAN's forms was undone and relaxed, which can miss a gain. A form one hop away wasn't, and may include one. It's the end of a hop that was recorded, and others may end lower. In, Ga and Zn count as bonded to O, F or N within 2.65, 2.35 and 2.5 Å, and to Cl within 0.35 more. Two anions are bonded within 2.1 Å, or 2.3 with Cl. A metal's count of O leaves out an added O₂. Its bond to O is broken or made if it passes that length by 0.15 Å on both sides. Coordinates are in Å from the middle of the defect's anions, or from the O that has most of a lone hole, as are a form's distances to the chosen site and to other forms. The film's change leaves out any atom that is added or taken out, with its bonds.", "film's_making": "The film is modelled by 8 cubic, periodic and stoichiometric cells of 180 atoms, with no surface and no hydrogen of their own. A learned potential cooled each from a melt, at 10 K/ps from 1,900 to 700 K, at no pressure. r²SCAN relaxed the cells to zero pressure, though a cube keeps a shear stress of about 1 GPa, and aged them: it put a vacancy (neutral, and +2) or a proton at each O, or a hydride beside each metal atom, relaxed, undid that and relaxed again, and kept any form that was over 0.04 eV lower with no O–O or metal–metal bond. A wider search can still find lower ones. A sputtered or ALD film isn't made so, and its structure may differ.", "known_errors": "At 30 sites of ten such defects in three compositions, r²SCAN's search was repeated with up to twice the starts and other random shakes. Of their 55 forms, 51 kept their energy within 0.05 eV. The other four differed by 0.3 to 0.5 eV (20 to 35% of r²SCAN's mean gap), two each way, so a search can miss a lower form. In cells four times as large, relaxed again in r²SCAN at the lower cutoff and with no new search, 55 formation energies moved by 0.13 eV, and 39 levels by 0.12 (root mean squares; both about 9% of that gap). Those of charged added O, of two holes and of two trapped electrons moved by up to 0.5. At the same structures, 16 r²SCAN levels differed in VASP by 0.04 eV, and 47 formation energies by 0.08 (root mean squares; 3 and 6% of that gap).", "lab_check": "No energy or level of this defect in an amorphous film was compared with a measurement, so those and their trends with composition are unchecked. In crystals, the enthalpies of making ZnF₂ and GaF₃ from their metals' oxides and F₂, with O₂ given off, were compared with measured ones, at 298 K and with r²SCAN's harmonic modes. HSE06's were 2.5% off (0.05 eV for each F; a root mean square), within our bar of 0.2 eV, r²SCAN's and DD-PBE0's 3%, and HISS's 6%. HSE06's gap of amorphous InGaZnO₄ is 21% under measured ones, and DD-PBE0's and HISS's are 8 to 9% over.", "cell": {"atoms": "Ga72 O108", "side_Å": 12.87, "film's_density_g/cm³": 5.26}, "site": "cell 5, site 136, an O that was chosen at random, apart from its cell's others", "cell's_gap_eV": {"r²SCAN": 2.28, "HSE06": 3.43, "DD-PBE0": 4.73, "HISS": 4.48, "HSE06, relaxed": 3.5}, "calculated_static_permittivity_in_the_correction": 11.1, "charges": [{"charge": "−1", "starting_structures": "45", "it_is": "a fluoride ion", "its_anions": [{"atom": "F", "its_metals_(and_how_many_O_each_has)": "Ga at 1.89 Å (3 O), Ga at 1.97 Å (3 O)", "Bader_charge_e": -0.79}], "from_the_chosen_site_Å": 4.67, "film's_change": {"furthest_move": "O by 1.39 Å", "move_over_0.5_Å": "3 O", "bonds_broken": "3 Ga–O", "bonds_made": "3 Ga–O"}, "atoms_within_3.5_Å_xyz": "F 0.00 0.00 0.00; Ga -0.57 1.25 1.29; Ga 0.92 -1.73 -0.12; O 2.45 -0.95 -0.83; O 0.77 -2.06 1.69; O 0.75 2.42 1.21; O -2.39 1.05 1.09; O -0.23 -2.63 -1.13; O -0.41 0.42 2.96; O -1.92 -1.85 1.44; Ga -0.62 -1.47 2.72; O 0.85 1.08 -2.88; O -2.34 1.62 -1.72; O -2.86 -1.53 -0.85; Ga 2.23 -0.10 -2.50; Ga 2.46 2.23 0.69; Ga -3.23 -0.66 0.80; Ga -1.71 -2.94 -0.13", "its_own_atoms'_wavenumbers_cm⁻¹": [482, 251, 191], "formation_energy_eV": {"r²SCAN": -3.88, "HSE06": -4.0, "DD-PBE0": -4.64, "HISS": -4.72, "HSE06, relaxed": -4.02}, "of_which_the_images'_correction_in_r²SCAN_eV": 0.09, "to_add_for_a_free_energy_eV": {"against": "1 bar of F₂", "100 °C": 0.33}}], "notes": ["At charge −1, this is the form into which it settled while its hops were searched, 0.28 eV under the first search's lowest in r²SCAN."], "note_on_the_runs": "A run of rough relaxations has up to four, with the time of all and the steps of the longest.", "run_times": ["rough r²SCAN relaxations of a search, in our DFT code, 14 runs (180 to 181 atoms): 91 to 1,045 s each on 4 vCPUs (AMD EPYC, Intel Xeon).", "relaxations with a learned potential, and not DFT (181 atoms): 9 s on one shared H100.", "r²SCAN relaxation and single point, in our DFT code, 2 runs (181 atoms): 173 to 540 s each on 8 vCPUs (AMD EPYC, Intel Xeon).", "single points in HSE06, DD-PBE0, HISS, with the search for lower states, in our DFT code, 2 runs (181 atoms): 38 to 48 s each on one H100.", "HSE06 relaxation and single point, in our DFT code, 2 runs (181 atoms): 22 to 28 s each on one H100.", "r²SCAN force constants by finite differences, in our DFT code, 3 runs (180 to 181 atoms): 263 to 611 s each on 8 vCPUs (AMD EPYC, Intel Xeon).", "the molecule F₂ in each method, with its modes, in our DFT code (2 atoms): 117 s on 8 vCPUs (AMD EPYC).", "rough r²SCAN relaxations of a search, in our DFT code (180 atoms): 56 s on 8 vCPUs (AMD EPYC).", "r²SCAN relaxation and single point, in our DFT code (180 atoms): 20 s on one H200.", "single points in HSE06, DD-PBE0, HISS, with the search for lower states, in our DFT code (180 atoms): 40 s on one H200.", "HSE06 relaxation and single point, in our DFT code (180 atoms): 26 s on one H200.", "single points in r²SCAN, HSE06, DD-PBE0, HISS, with the search for lower states, in our DFT code (180 atoms): 137 s on one H200.", "single points in HSE06, with the search for lower states, in our DFT code (180 atoms): 42 s on one H200."]}